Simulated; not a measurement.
{"pair": "Sn–Sb", "atomic_numbers": [50, 51], "series": ["Short-range repulsion between Sn and another atom", "Short-range repulsion between Sb and another atom"], "about": "The energy of two neutral atoms as they're pushed together, over that of the separate atoms in the same method. It sets how an ion scatters and slows in plasma etching, sputtering and implantation. Each value is that of the lowest electronic state found with the nuclei at rest. A real collision can be too fast to stay in that state, and can eject electrons, and in a solid the neighbours change the last few eV.", "method": "All-electron calculations in PySCF, spin-unrestricted, with scalar relativity (spin-free X2C), Gaussian nuclei, density fitting and no spin–orbit coupling. The basis is Dyall's uncontracted all-electron triple-zeta one, to which we added even-tempered diffuse functions, and d and f functions in its gaps. It has no counterpoise correction. Of the functionals, r²SCAN is the main one, and only ωB97M-V has a term for dispersion.", "search": "At each distance r²SCAN searched the spins and the numbers of filled σ, π, δ and φ orbitals, in the like double-zeta basis, with real orbitals and the symmetry C2v. It moved one electron at a time, tried the neighbouring distances' configurations and orbitals, and tried opposite spins on the two atoms. The other methods ranked up to twelve of its configurations within 2 eV of its lowest, in that basis. Its own lowest few and each of theirs were then run in the triple-zeta basis, where each method gives its lowest. They all start from r²SCAN's orbitals, so they can miss a state that it puts higher or lacks, as where Hartree–Fock would part the two spins further, or slide into another of the same symmetry. No solution's stability was tested, so one may be a saddle point, and too high. For each free atom, up to eight within 2 eV were run in every method. A d-block atom was also run from every high-spin filling of its s and d orbitals, and of their hybrids. Under about 100 eV, Hartree–Fock then made a like search of its own for the pair, and gives the lower of its two results. MP2 and CCSD(T) weren't run on that search's states.", "correlated_methods": "CCSD(T) is unrestricted MP2 in the triple-zeta basis, plus the difference between CCSD(T) and MP2 in the double-zeta one, without its highest empty orbitals. For the pair it's the lowest over the configurations that are lowest in r²SCAN, ωB97M-V or MP2. A run with an amplitude over 0.6 has broken down, and isn't counted, for the pair or for an atom. CCSD(T) also needs the same Hartree–Fock determinant in both bases. So under 100 eV it isn't given where a jump in the difference between their MP2 correlation energies suggests otherwise, as at about 0.2% of points. MP2 and CCSD(T) correlate the outer 29 of the 101 electrons, and are given only at distances where a gap still lies between those and the rest. In MP2 tests of four heavy pairs that freeze shallow shells, that raised the repulsion by up to 4% at 20 to 110 eV, and by up to 16% at a few eV.", "formulas": "ZBL, Kr–C and Molière aren't calculations of this pair. They're the general screened Coulomb formulas that simulators of sputtering and implantation use, with the last two on Firsov's screening length, as in SDTrimSP's manual (Mutzke et al., report IPP 2019-02).", "numerical_checks": "A sample of 89 pairs was searched again, about twice as widely. Atoms with open d shells are the hardest to search, and there is one such atom in 39 of those pairs, and two in 14. Of the sample's 1845 distances, the second search was over 0.05 eV lower at 5 (at worst by 0.08 eV, for Mg–La at 2.2 Å, or 4% of its energy of 2.11 eV), and the first at 4 (at worst by 0.12 eV, for Br–Zr at 2 Å, or 7.1% of its energy of -1.67 eV). At 24 test geometries of 12 pairs, a much finer grid, exact integrals on the same density, and dropping fewer nearly dependent functions each moved r²SCAN's repulsion by at most 0.004 eV, and at most 0.7%.", "lab_check": "This sort of pair hasn't been checked against measurements, which we have only for pairs of noble gases. Pairs of noble gases missed our check against 26 curves of 14 pairs, which were fitted to the scattering of fast beams between 1954 and 1974, and mostly come from one review (Leonas, Sov. Phys. Usp. 15, 266 (1973)). At the middles of those curves, from 0.4 to 78 eV, r²SCAN's closest approach is off by a mean 5.4% (the mark was 5%, the signed mean is +3.7% and the worst 13%), CCSD(T)'s by 5.4% and the ZBL formula's by 9.7%. In its changes between pairs, of a mean 0.61 Å, r²SCAN is off by 21% (the mark was a third), with the right sign in 219 of the 222 over 0.1 Å.", "free_atoms_in_r²SCAN": {"Sn": {"spin": 2, "highest_filled_level_eV": -4.41}, "Sb": {"spin": 3, "highest_filled_level_eV": -5.83}}, "energies_eV": [{"distance_Å": 0.35, "r²SCAN": 9396.9, "LDA": 9369.4, "PBE0": 9390.6, "ωB97M-V": 9396.3, "Hartree–Fock": 9412.8, "ZBL": 9738.9, "Kr–C": 8979.9, "Molière": 10158.0}, {"distance_Å": 0.4, "r²SCAN": 6554.2, "LDA": 6531.8, "PBE0": 6550.1, "ωB97M-V": 6554.7, "Hartree–Fock": 6570.3, "ZBL": 6714.0, "Kr–C": 6147.2, "Molière": 7272.3}, {"distance_Å": 0.45, "r²SCAN": 4766.1, "LDA": 4746.3, "PBE0": 4763.3, "ωB97M-V": 4767.5, "Hartree–Fock": 4785.0, "ZBL": 4759.4, "Kr–C": 4321.1, "Molière": 5317.9}, {"distance_Å": 0.5, "r²SCAN": 3543.1, "LDA": 3524.1, "PBE0": 3540.7, "ωB97M-V": 3544.8, "Hartree–Fock": 3564.6, "ZBL": 3450.9, "Kr–C": 3104.9, "Molière": 3949.7}, {"distance_Å": 0.6, "r²SCAN": 2011.3, "LDA": 1996.2, "PBE0": 2009.9, "ωB97M-V": 2013.8, "Hartree–Fock": 2031.0, "ZBL": 1912.1, "Kr–C": 1689.2, "Molière": 2252.0}, {"distance_Å": 0.7, "r²SCAN": 1172.7, "LDA": 1161.6, "PBE0": 1172.3, "ωB97M-V": 1175.1, "Hartree–Fock": 1187.9, "ZBL": 1116.8, "Kr–C": 969.2, "Molière": 1324.1}, {"distance_Å": 0.8, "r²SCAN": 727.7, "LDA": 718.9, "PBE0": 727.3, "ωB97M-V": 729.8, "Hartree–Fock": 740.0, "ZBL": 678.3, "Kr–C": 577.8, "Molière": 795.4}, {"distance_Å": 0.9, "r²SCAN": 465.2, "LDA": 458.2, "PBE0": 465.0, "ωB97M-V": 466.9, "Hartree–Fock": 476.4, "MP2": 467.2, "CCSD(T)": 469.4, "ZBL": 425.0, "Kr–C": 354.2, "Molière": 485.5}, {"distance_Å": 1.0, "r²SCAN": 295.1, "LDA": 289.6, "PBE0": 294.8, "ωB97M-V": 296.2, "Hartree–Fock": 303.1, "MP2": 295.9, "CCSD(T)": 297.5, "ZBL": 273.3, "Kr–C": 221.7, "Molière": 300.1}, {"distance_Å": 1.1, "r²SCAN": 187.6, "LDA": 183.2, "PBE0": 187.3, "ωB97M-V": 188.2, "Hartree–Fock": 193.3, "MP2": 187.5, "CCSD(T)": 188.7, "ZBL": 179.8, "Kr–C": 140.9, "Molière": 187.4}, {"distance_Å": 1.2, "r²SCAN": 120.3, "LDA": 116.8, "PBE0": 120.1, "ωB97M-V": 120.7, "Hartree–Fock": 124.7, "MP2": 119.8, "CCSD(T)": 120.8, "ZBL": 120.7, "Kr–C": 90.61, "Molière": 118.0}, {"distance_Å": 1.3, "r²SCAN": 77.97, "LDA": 75.08, "PBE0": 77.91, "ωB97M-V": 78.34, "Hartree–Fock": 81.77, "MP2": 77.37, "CCSD(T)": 78.25, "ZBL": 82.51, "Kr–C": 58.81, "Molière": 74.78}, {"distance_Å": 1.4, "r²SCAN": 50.94, "LDA": 48.44, "PBE0": 50.94, "ωB97M-V": 51.25, "Hartree–Fock": 54.37, "MP2": 50.34, "CCSD(T)": 51.11, "ZBL": 57.37, "Kr–C": 38.45, "Molière": 47.69}, {"distance_Å": 1.5, "r²SCAN": 33.26, "LDA": 31.05, "PBE0": 33.3, "ωB97M-V": 33.52, "Hartree–Fock": 36.47, "MP2": 32.73, "CCSD(T)": 33.42, "ZBL": 40.5, "Kr–C": 25.3, "Molière": 30.57}, {"distance_Å": 1.6, "r²SCAN": 21.46, "LDA": 19.45, "PBE0": 21.5, "ωB97M-V": 21.68, "Hartree–Fock": 24.51, "MP2": 21.01, "CCSD(T)": 21.62, "ZBL": 28.99, "Kr–C": 16.72, "Molière": 19.68}, {"distance_Å": 1.8, "r²SCAN": 7.943, "LDA": 6.266, "PBE0": 8.006, "ωB97M-V": 8.132, "Hartree–Fock": 10.77, "MP2": 7.679, "CCSD(T)": 8.127, "ZBL": 15.4, "Kr–C": 7.401, "Molière": 8.253}, {"distance_Å": 2.0, "r²SCAN": 1.642, "LDA": 0.211, "PBE0": 1.719, "ωB97M-V": 1.848, "Hartree–Fock": 4.306, "MP2": 1.533, "CCSD(T)": 1.837, "ZBL": 8.502, "Kr–C": 3.319, "Molière": 3.504}, {"distance_Å": 2.2, "r²SCAN": -1.105, "LDA": -2.363, "PBE0": -1.009, "ωB97M-V": -0.849, "Hartree–Fock": 1.446, "MP2": -1.088, "CCSD(T)": -0.916, "ZBL": 4.837, "Kr–C": 1.503, "Molière": 1.502}, {"distance_Å": 2.4, "r²SCAN": -2.051, "LDA": -3.202, "PBE0": -1.983, "ωB97M-V": -1.898, "Hartree–Fock": 0.082, "MP2": -1.99, "CCSD(T)": -1.89, "ZBL": 2.815, "Kr–C": 0.687, "Molière": 0.65}], "closest_approach": {"about": "The turning point of a head-on collision with that energy in the centre-of-mass frame, by interpolating each method's energies.", "values": [{"energy_eV": 1, "distance_Å": {"r²SCAN": 2.034, "LDA": 1.962, "PBE0": 2.038, "ωB97M-V": 2.047, "Hartree–Fock": 2.241, "MP2": 2.029, "CCSD(T)": 2.045, "ZBL": 2.799, "Kr–C": 2.304, "Molière": 2.297}, "formulas'_errors_in_%_of_r²SCAN's_distance": {"ZBL": 37.7, "Kr–C": 13.3, "Molière": 12.9}, "of_the_methods_but_Hartree–Fock": {"spread_in_%_of_r²SCAN's_distance": 4.2, "against_ZBL": "all stop the atoms closer together"}}, {"energy_eV": 3, "distance_Å": {"r²SCAN": 1.941, "LDA": 1.887, "PBE0": 1.943, "ωB97M-V": 1.948, "Hartree–Fock": 2.076, "MP2": 1.935, "CCSD(T)": 1.948, "ZBL": 2.376, "Kr–C": 2.025, "Molière": 2.036}, "formulas'_errors_in_%_of_r²SCAN's_distance": {"ZBL": 22.4, "Kr–C": 4.4, "Molière": 4.9}, "of_the_methods_but_Hartree–Fock": {"spread_in_%_of_r²SCAN's_distance": 3.1, "against_ZBL": "all stop the atoms closer together"}}, {"energy_eV": 10, "distance_Å": {"r²SCAN": 1.758, "LDA": 1.726, "PBE0": 1.759, "ωB97M-V": 1.761, "Hartree–Fock": 1.817, "MP2": 1.752, "CCSD(T)": 1.761, "ZBL": 1.944, "Kr–C": 1.726, "Molière": 1.756}, "formulas'_errors_in_%_of_r²SCAN's_distance": {"ZBL": 10.6, "Kr–C": -1.8, "Molière": -0.1}, "of_the_methods_but_Hartree–Fock": {"spread_in_%_of_r²SCAN's_distance": 2.0, "against_ZBL": "all stop the atoms closer together"}}, {"energy_eV": 30, "distance_Å": {"r²SCAN": 1.524, "LDA": 1.508, "PBE0": 1.524, "ωB97M-V": 1.526, "Hartree–Fock": 1.549, "MP2": 1.52, "CCSD(T)": 1.525, "ZBL": 1.59, "Kr–C": 1.459, "Molière": 1.504}, "formulas'_errors_in_%_of_r²SCAN's_distance": {"ZBL": 4.3, "Kr–C": -4.3, "Molière": -1.3}, "of_the_methods_but_Hartree–Fock": {"spread_in_%_of_r²SCAN's_distance": 1.2, "against_ZBL": "all stop the atoms closer together"}}, {"energy_eV": 100, "distance_Å": {"r²SCAN": 1.242, "LDA": 1.235, "PBE0": 1.242, "ωB97M-V": 1.243, "Hartree–Fock": 1.252, "MP2": 1.241, "CCSD(T)": 1.243, "ZBL": 1.249, "Kr–C": 1.177, "Molière": 1.236}, "formulas'_errors_in_%_of_r²SCAN's_distance": {"ZBL": 0.5, "Kr–C": -5.2, "Molière": -0.5}, "of_the_methods_but_Hartree–Fock": {"spread_in_%_of_r²SCAN's_distance": 0.7, "against_ZBL": "all stop the atoms closer together"}}, {"energy_eV": 300, "distance_Å": {"r²SCAN": 0.996, "LDA": 0.992, "PBE0": 0.996, "ωB97M-V": 0.997, "Hartree–Fock": 1.002, "MP2": 0.997, "CCSD(T)": 0.998, "ZBL": 0.978, "Kr–C": 0.935, "Molière": 1.0}, "formulas'_errors_in_%_of_r²SCAN's_distance": {"ZBL": -1.8, "Kr–C": -6.2, "Molière": 0.4}, "of_the_methods_but_Hartree–Fock": {"spread_in_%_of_r²SCAN's_distance": 0.6, "against_ZBL": "all stop the atoms farther apart"}}, {"energy_eV": 1000, "distance_Å": {"r²SCAN": 0.732, "LDA": 0.73, "PBE0": 0.732, "ωB97M-V": 0.733, "Hartree–Fock": 0.735, "ZBL": 0.722, "Kr–C": 0.694, "Molière": 0.755}, "formulas'_errors_in_%_of_r²SCAN's_distance": {"ZBL": -1.5, "Kr–C": -5.2, "Molière": 3.1}, "of_the_methods_but_Hartree–Fock": {"spread_in_%_of_r²SCAN's_distance": 0.4, "against_ZBL": "all stop the atoms farther apart"}}, {"energy_eV": 3000, "distance_Å": {"r²SCAN": 0.529, "LDA": 0.528, "PBE0": 0.529, "ωB97M-V": 0.529, "Hartree–Fock": 0.53, "ZBL": 0.523, "Kr–C": 0.505, "Molière": 0.548}, "formulas'_errors_in_%_of_r²SCAN's_distance": {"ZBL": -1.1, "Kr–C": -4.4, "Molière": 3.7}, "of_the_methods_but_Hartree–Fock": {"spread_in_%_of_r²SCAN's_distance": 0.2, "against_ZBL": "all stop the atoms farther apart"}}]}, "momentum_transfer_cross_section": {"about": "The classical scattering integral of 1 − cos θ over the impact area, at that energy in the centre-of-mass frame, by our own quadrature. A calculated curve counts only where it's positive, so the pair's attraction is left out. The nuclear stopping is the energy that the moving atom loses to one at rest, integrated over the impact area, and so is that area times half its loss in a head-on collision. It's for the elements' mean masses, and leaves out electronic stopping.", "values": [{"energy_eV": 100, "area_Å²": {"r²SCAN": 5.54, "LDA": 5.47, "PBE0": 5.54, "ωB97M-V": 5.55, "Hartree–Fock": 5.62, "MP2": 5.52, "CCSD(T)": 5.55, "ZBL": 5.65, "Kr–C": 4.96, "Molière": 5.39}, "formulas'_errors_in_%_of_r²SCAN's_area": {"ZBL": 2.0, "Kr–C": -10.5, "Molière": -2.7}, "nuclear_stopping": {"Sn on Sb": {"energy_in_the_laboratory_eV": 197, "eV_Å²": {"r²SCAN": 547.0, "ZBL": 558.0}}, "Sb on Sn": {"energy_in_the_laboratory_eV": 203, "eV_Å²": {"r²SCAN": 561.0, "ZBL": 572.0}}}}, {"energy_eV": 300, "area_Å²": {"r²SCAN": 3.63, "LDA": 3.61, "PBE0": 3.63, "ωB97M-V": 3.64, "Hartree–Fock": 3.67, "MP2": 3.63, "CCSD(T)": 3.64, "ZBL": 3.54, "Kr–C": 3.21, "Molière": 3.62}, "formulas'_errors_in_%_of_r²SCAN's_area": {"ZBL": -2.7, "Kr–C": -11.6, "Molière": -0.3}, "nuclear_stopping": {"Sn on Sb": {"energy_in_the_laboratory_eV": 592, "eV_Å²": {"r²SCAN": 1080.0, "ZBL": 1050.0}}, "Sb on Sn": {"energy_in_the_laboratory_eV": 608, "eV_Å²": {"r²SCAN": 1100.0, "ZBL": 1070.0}}}}, {"energy_eV": 1000, "area_Å²": {"r²SCAN": 2.08, "LDA": 2.06, "PBE0": 2.07, "ωB97M-V": 2.08, "Hartree–Fock": 2.09, "ZBL": 1.99, "Kr–C": 1.83, "Molière": 2.15}, "formulas'_errors_in_%_of_r²SCAN's_area": {"ZBL": -4.3, "Kr–C": -11.6, "Molière": 3.5}, "nuclear_stopping": {"Sn on Sb": {"energy_in_the_laboratory_eV": 1975, "eV_Å²": {"r²SCAN": 2050.0, "ZBL": 1960.0}}, "Sb on Sn": {"energy_in_the_laboratory_eV": 2026, "eV_Å²": {"r²SCAN": 2100.0, "ZBL": 2010.0}}}}, {"energy_eV": 3000, "area_Å²": {"r²SCAN": 1.12, "LDA": 1.11, "PBE0": 1.12, "ωB97M-V": 1.12, "Hartree–Fock": 1.12, "ZBL": 1.08, "Kr–C": 1.01, "Molière": 1.2}, "formulas'_errors_in_%_of_r²SCAN's_area": {"ZBL": -3.1, "Kr–C": -9.7, "Molière": 7.1}, "nuclear_stopping": {"Sn on Sb": {"energy_in_the_laboratory_eV": 5925, "eV_Å²": {"r²SCAN": 3310.0, "ZBL": 3210.0}}, "Sb on Sn": {"energy_in_the_laboratory_eV": 6077, "eV_Å²": {"r²SCAN": 3400.0, "ZBL": 3290.0}}}}]}, "electronic_states": {"about": "In r²SCAN. The screening is the energy as a share of the bare nuclei's repulsion. The spin is the excess of electrons with one spin over those with the other, or 2S. Where S² is well over S(S + 1), the determinant mixes several spin states, and its spin needn't be the true ground state's. Other methods' spins are given where their lowest configuration's differs. A dipole is positive if the second atom's end is. The next configuration's energy is over the lowest's, and is given only where one that was run lies within 1 eV. It has to differ in its numbers of σ, π, δ or φ electrons, or of doubly filled orbitals.", "values": [{"distance_Å": 0.35, "screening": 0.0896, "electrons": "37 σ, 40 π, 20 δ, 4 φ", "spin": 1, "S²": 0.76, "highest_filled_level_eV": -6.38, "dipole_D": -0.24, "starts_tried": 5}, {"distance_Å": 0.4, "screening": 0.0714, "electrons": "37 σ, 40 π, 20 δ, 4 φ", "spin": 1, "S²": 0.76, "highest_filled_level_eV": -6.52, "dipole_D": -0.29, "starts_tried": 7}, {"distance_Å": 0.45, "screening": 0.0584, "electrons": "37 σ, 40 π, 20 δ, 4 φ", "spin": 1, "S²": 0.76, "highest_filled_level_eV": -6.09, "dipole_D": -0.34, "starts_tried": 9}, {"distance_Å": 0.5, "screening": 0.0482, "electrons": "37 σ, 40 π, 20 δ, 4 φ", "spin": 1, "S²": 0.75, "highest_filled_level_eV": -4.04, "dipole_D": -0.36, "next_configuration_eV": 0.23, "starts_tried": 18}, {"distance_Å": 0.6, "screening": 0.0329, "electrons": "38 σ, 42 π, 20 δ, 1 φ", "spin": 3, "S²": 3.76, "highest_filled_level_eV": -4.3, "dipole_D": -0.31, "spin_in_other_methods": {"Hartree–Fock": 5}, "next_configuration_eV": 0.86, "starts_tried": 28}, {"distance_Å": 0.7, "screening": 0.0224, "electrons": "39 σ, 44 π, 18 δ", "spin": 3, "S²": 3.76, "highest_filled_level_eV": -2.97, "dipole_D": 0.44, "next_configuration_eV": 0.17, "starts_tried": 24}, {"distance_Å": 0.8, "screening": 0.0159, "electrons": "39 σ, 46 π, 16 δ", "spin": 3, "S²": 3.76, "highest_filled_level_eV": -2.94, "dipole_D": -0.12, "spin_in_other_methods": {"LDA": 1}, "next_configuration_eV": 0.14, "starts_tried": 23}, {"distance_Å": 0.9, "screening": 0.0114, "electrons": "41 σ, 44 π, 16 δ", "spin": 1, "S²": 0.76, "highest_filled_level_eV": -2.03, "dipole_D": 0.06, "next_configuration_eV": 0.92, "starts_tried": 14}, {"distance_Å": 1.0, "screening": 0.00804, "electrons": "41 σ, 44 π, 16 δ", "spin": 1, "S²": 0.75, "highest_filled_level_eV": -2.27, "dipole_D": 0.19, "starts_tried": 10}, {"distance_Å": 1.1, "screening": 0.00562, "electrons": "41 σ, 44 π, 16 δ", "spin": 1, "S²": 0.75, "highest_filled_level_eV": -2.77, "dipole_D": 0.26, "starts_tried": 6}, {"distance_Å": 1.2, "screening": 0.00393, "electrons": "41 σ, 44 π, 16 δ", "spin": 1, "S²": 0.75, "highest_filled_level_eV": -3.3, "dipole_D": 0.21, "starts_tried": 17}, {"distance_Å": 1.3, "screening": 0.00276, "electrons": "41 σ, 44 π, 16 δ", "spin": 1, "S²": 0.75, "highest_filled_level_eV": -3.77, "dipole_D": 0.11, "starts_tried": 17}, {"distance_Å": 1.4, "screening": 0.00194, "electrons": "41 σ, 44 π, 16 δ", "spin": 1, "S²": 0.76, "highest_filled_level_eV": -4.17, "dipole_D": -0.01, "starts_tried": 17}, {"distance_Å": 1.5, "screening": 0.00136, "electrons": "41 σ, 44 π, 16 δ", "spin": 1, "S²": 0.76, "highest_filled_level_eV": -4.53, "dipole_D": -0.12, "starts_tried": 16}, {"distance_Å": 1.6, "screening": 0.000935, "electrons": "41 σ, 44 π, 16 δ", "spin": 1, "S²": 0.76, "highest_filled_level_eV": -4.86, "dipole_D": -0.24, "starts_tried": 16}, {"distance_Å": 1.8, "screening": 0.000389, "electrons": "41 σ, 44 π, 16 δ", "spin": 1, "S²": 0.76, "highest_filled_level_eV": -5.44, "dipole_D": -0.48, "starts_tried": 16}, {"distance_Å": 2.0, "screening": 8.94e-05, "electrons": "41 σ, 44 π, 16 δ", "spin": 1, "S²": 0.76, "highest_filled_level_eV": -5.89, "dipole_D": -0.72, "starts_tried": 18}, {"distance_Å": 2.2, "screening": -6.62e-05, "electrons": "41 σ, 44 π, 16 δ", "spin": 1, "S²": 0.76, "highest_filled_level_eV": -5.76, "dipole_D": -0.97, "next_configuration_eV": 0.56, "starts_tried": 24}, {"distance_Å": 2.4, "screening": -0.000134, "electrons": "41 σ, 44 π, 16 δ", "spin": 1, "S²": 0.76, "highest_filled_level_eV": -5.47, "dipole_D": -1.23, "next_configuration_eV": 0.05, "starts_tried": 26}]}, "convergence_with_the_basis": [{"distance_Å": 0.5, "r²SCAN_eV": {"double_zeta": 3583.0, "triple_zeta": 3543.1, "quadruple_zeta": 3516.2}, "triple_over_quadruple_in_%": 0.8}, {"distance_Å": 1.0, "r²SCAN_eV": {"double_zeta": 299.7, "triple_zeta": 295.1, "quadruple_zeta": 294.2}, "triple_over_quadruple_in_%": 0.3}, {"distance_Å": 1.5, "r²SCAN_eV": {"double_zeta": 33.68, "triple_zeta": 33.26, "quadruple_zeta": 33.05}, "triple_over_quadruple_in_%": 0.7}, {"distance_Å": 2.0, "r²SCAN_eV": {"double_zeta": 1.733, "triple_zeta": 1.642, "quadruple_zeta": 1.595}, "triple_over_quadruple_in_%": 2.9}], "against_VASP": {"about": "How close VASP's PAW files can come. These are other runs than those above: r²SCAN without spin and with Fermi smearing of 0.3 eV, for the pair and its atoms, so that both codes treat spin and occupations alike. The values are free energies. VASP had its PBE-made files, a cubic box of 11 Å and the stated cutoff. Its error is against PySCF with all electrons, and includes those of its frozen cores, its overlapping spheres, its cutoff and its box, and that of PySCF's basis. The box's reached 3.5% in tests with Cs, at 3 eV. VASP's error is given as a percentage only where the all-electron repulsion is over 3 eV. A null is a run that didn't converge or finish, as VASP's may not where its spheres overlap far.", "values": [{"distance_Å": 1.1, "all_electrons_eV": 186.8, "VASP_eV": {"Sn and Sb at 400 eV": 90.61, "Sn_d and Sb at 400 eV": 75.87, "Sn_sv_GW and Sb_sv_GW at 900 eV": 178.0}, "error_in_%": {"Sn and Sb at 400 eV": -51.5, "Sn_d and Sb at 400 eV": -59.4, "Sn_sv_GW and Sb_sv_GW at 900 eV": -4.7}}, {"distance_Å": 1.2, "all_electrons_eV": 119.5, "VASP_eV": {"Sn and Sb at 400 eV": 70.56, "Sn_d and Sb at 400 eV": 61.1, "Sn_sv_GW and Sb_sv_GW at 900 eV": 116.5}, "error_in_%": {"Sn and Sb at 400 eV": -40.9, "Sn_d and Sb at 400 eV": -48.9, "Sn_sv_GW and Sb_sv_GW at 900 eV": -2.5}}, {"distance_Å": 1.3, "all_electrons_eV": 77.2, "VASP_eV": {"Sn and Sb at 400 eV": 53.74, "Sn_d and Sb at 400 eV": 48.94, "Sn_sv_GW and Sb_sv_GW at 900 eV": 77.23}, "error_in_%": {"Sn and Sb at 400 eV": -30.4, "Sn_d and Sb at 400 eV": -36.6, "Sn_sv_GW and Sb_sv_GW at 900 eV": 0.0}}, {"distance_Å": 1.4, "all_electrons_eV": 50.17, "VASP_eV": {"Sn and Sb at 400 eV": 39.87, "Sn_d and Sb at 400 eV": 37.99, "Sn_sv_GW and Sb_sv_GW at 900 eV": 50.66}, "error_in_%": {"Sn and Sb at 400 eV": -20.5, "Sn_d and Sb at 400 eV": -24.3, "Sn_sv_GW and Sb_sv_GW at 900 eV": 1.0}}, {"distance_Å": 1.5, "all_electrons_eV": 32.51, "VASP_eV": {"Sn and Sb at 400 eV": 28.47, "Sn_d and Sb at 400 eV": 27.97, "Sn_sv_GW and Sb_sv_GW at 900 eV": 32.68}, "error_in_%": {"Sn and Sb at 400 eV": -12.4, "Sn_d and Sb at 400 eV": -14.0, "Sn_sv_GW and Sb_sv_GW at 900 eV": 0.5}}, {"distance_Å": 1.6, "all_electrons_eV": 20.71, "VASP_eV": {"Sn and Sb at 400 eV": 19.28, "Sn_d and Sb at 400 eV": 19.28, "Sn_sv_GW and Sb_sv_GW at 900 eV": 20.66}, "error_in_%": {"Sn and Sb at 400 eV": -6.9, "Sn_d and Sb at 400 eV": -6.9, "Sn_sv_GW and Sb_sv_GW at 900 eV": -0.2}}, {"distance_Å": 1.8, "all_electrons_eV": 7.205, "VASP_eV": {"Sn and Sb at 400 eV": 6.932, "Sn_d and Sb at 400 eV": 7.109, "Sn_sv_GW and Sb_sv_GW at 900 eV": 7.109}, "error_in_%": {"Sn and Sb at 400 eV": -3.8, "Sn_d and Sb at 400 eV": -1.3, "Sn_sv_GW and Sb_sv_GW at 900 eV": -1.3}}, {"distance_Å": 2.0, "all_electrons_eV": 0.872, "VASP_eV": {"Sn and Sb at 400 eV": 0.726, "Sn_d and Sb at 400 eV": 0.823, "Sn_sv_GW and Sb_sv_GW at 900 eV": 0.812}}, {"distance_Å": 2.2, "all_electrons_eV": -2.021, "VASP_eV": {"Sn and Sb at 400 eV": -2.079, "Sn_d and Sb at 400 eV": -2.048, "Sn_sv_GW and Sb_sv_GW at 900 eV": -2.052}}, {"distance_Å": 2.4, "all_electrons_eV": -3.207, "VASP_eV": {"Sn and Sb at 400 eV": -3.228, "Sn_d and Sb at 400 eV": -3.218, "Sn_sv_GW and Sb_sv_GW at 900 eV": -3.223}}]}, "run_times": ["a free atom's levels in PySCF, in r²SCAN and then Hartree–Fock, to choose its frozen core, 2 runs (1 atoms): 9 to 17 s each on 16 vCPUs (AMD EPYC).", "all-electron runs of a free atom in PySCF: a search of its configurations in r²SCAN, and then LDA, PBE0, ωB97M-V, Hartree–Fock, MP2 and CCSD(T), 2 runs (1 atoms): 31 to 137 s each on 16 vCPUs (AMD EPYC).", "all-electron runs of the pair at each distance in PySCF: a search of its configurations in r²SCAN, and then LDA, PBE0, ωB97M-V, Hartree–Fock, MP2 and CCSD(T) (2 atoms): 6,028 s on 32 vCPUs (AMD EPYC).", "a search of the pair's configurations, in all-electron Hartree–Fock in PySCF (2 atoms): 717 s on 32 vCPUs (AMD EPYC).", "all-electron r²SCAN single points without spin in PySCF, of the pair and its atoms (2 atoms): 193 s on 16 vCPUs (Intel Xeon)."]}